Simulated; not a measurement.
{"material": "amorphous In₆Ge₅Se₈₉", "nominal_atomic_percent": {"Ge": 5.0, "In": 6.0, "Se": 89.0}, "how_its_cells_were_made": "A learned potential (a NEP) cooled 6 melts of about 100 atoms (starting temperature 1200 K) at 0.7 K/ps, under 0.3 GPa, and another, PET-MAD, annealed them. VASP, in r²SCAN+rVV10 without spin, then relaxed each glass's atoms and volume at 0 K. The melts were cooled under a load, which was chosen to bring six trial glasses near their measured densities. So fast a quench leaves more disorder than a real glass has, and the composition may really crystallise or unmix.", "cells": 6, "density": {"method": "The volume that VASP's r²SCAN+rVV10 gave after the learned potential's quench.", "known_error": "It was about 4% under the measured density in 32 chalcogenide glasses and films.", "g_per_cm3": 4.42}, "thermal_conductivity": {"method": "Calculated by the harmonic theory of Allen and Feldman, in r²SCAN+rVV10 without spin, by our plane-wave PAW DFT code. That relaxed each cell's atoms again at its volume, to 0.003 eV/Å, and found its force constants by perturbation theory, at 300 eV and Γ. They were interpolated to 4×4×4 wavevectors, with the long-ranged forces of the Born charges. Those forces are left out in cells 1, 3 and 5, where the filled and empty levels at that k-point, which may be a defect's, lie within 0.5 eV, and the levels there are smeared by 0.05 eV. A mode's diffusivity sums its couplings to the others by the heat flux, and we gave that sum's delta function a Gaussian's standard deviation of 0.34 to 0.36 meV, which is four spacings of the lower half of the modes. The modes have Bose–Einstein statistics, and the structure is frozen at every temperature. Anharmonicity, the long free paths of sound waves, any electrons' heat and a film's interfaces are left out.", "known_error": "It usually reads low, and it failed its check on changes. For about 35 chalcogenide glasses and films at room temperature, it gave a median of about 0.75 of the measured value, and 0.6 to 1.15 for eight in ten. Most bulk selenides read about 0.7, as did Ge₂Sb₂Te₅, the best-measured film, while one laboratory's films and two Te-rich glasses mostly read high. It followed the changes among bulk Ge–Ga–Se glasses, but among like tellurides it did worse than assuming none. Other temperatures are unchecked, and many such glasses soften or crystallise below 600 K.", "numerical_tests": "In tests on about ten chalcogenide cells, another k-point moved the value at 300 K by up to 4%, and the recommended 500 eV by about 1% at most. Leaving out the Born charges' forces lowered it by 2 to 6%. VASP's force constants, with our own sum, gave 7% more in one cell. Twice the atoms moved GeSe₂'s by −1 ± 3%.", "cautions": ["Some of these results are doubtful; see the notes after them."], "at_300_k_w_per_m_k": 0.135, "its_standard_error_over_the_cells": 0.003, "by_cell_at_300_k_w_per_m_k": {"1": 0.142, "2": 0.134, "3": 0.142, "4": 0.122, "5": 0.136, "6": 0.131}, "thermal_diffusivity_at_300_k_mm2_per_s": 0.103, "by_temperature_w_per_m_k": {"100 K": 0.125, "150 K": 0.13, "200 K": 0.133, "250 K": 0.134, "300 K": 0.135, "400 K": 0.135, "500 K": 0.136, "600 K": 0.136}, "notes_on_the_results": {"cautions": ["In cell 1, some interpolated modes away from Γ are imaginary, and are left out."]}}, "minimum_thermal_conductivity": {"method": "Cahill and Pohl's formula, for comparison, with the speeds of sound from Voigt's averages of VASP's r²SCAN+rVV10 elastic constants. For those a learned potential proposed how the ions follow a strain.", "known_error": "It reads high. For about 35 chalcogenides, the value at 300 K was a median 1.3 times the measured one, and 1.1 to 2.1 for eight in ten. Such cells' Young's moduli average about 14% under the measured ones, so the speeds are probably a little low.", "longitudinal_and_transverse_speeds_km_per_s": [2.12, 1.12], "at_300_k_w_per_m_k": 0.25, "at_high_temperature_w_per_m_k": 0.25}, "thermodynamics": {"method": "Our harmonic sums over the same r²SCAN+rVV10 modes of our DFT code, at constant volume.", "known_error": "They weren't checked against measurements. They leave out anharmonicity, expansion, the glass transition and the configurational entropy.", "heat_capacity_j_per_g_k": {"100 K": 0.224, "150 K": 0.262, "200 K": 0.28, "250 K": 0.289, "300 K": 0.295, "400 K": 0.301, "500 K": 0.303, "600 K": 0.305}, "vibrational_entropy_at_300_k_j_per_k_and_mole_of_atoms": 44.0, "zero_point_energy_mev_per_atom": 24.5}, "vibrations": {"method": "Our sums over the same harmonic r²SCAN+rVV10 modes and Allen–Feldman diffusivities of our DFT code, with the cells pooled. A participation ratio is 1 where all atoms share a mode's energy equally.", "known_error": "They weren't checked against measurements. In four cells of various glasses, VASP's wavenumbers agreed within about 5 cm⁻¹ (root mean square). So small a cell describes the lowest band poorly, and overstates a localised mode's participation ratio.", "columns": ["per cent of the modes", "their mean diffusivity in mm²/s", "per cent of the conductivity at 300 K", "their mean participation ratio at Γ", "per cent of the infrared intensity at Γ, by the Born charges of cells 2, 4 and 6"], "by_wavenumber_per_cm": {"0 to 20": [3.7, 0.372, 14.1, 0.39, 0.3], "20 to 40": [11.1, 0.239, 26.9, 0.47, 1.6], "40 to 60": [12.1, 0.175, 21.5, 0.47, 2.7], "60 to 80": [11.1, 0.133, 14.8, 0.43, 4.4], "80 to 100": [9.3, 0.101, 9.4, 0.4, 5.8], "100 to 120": [8.6, 0.071, 6.0, 0.33, 6.0], "120 to 140": [6.4, 0.036, 2.2, 0.21, 5.8], "140 to 160": [2.2, 0.016, 0.3, 0.09, 5.8], "160 to 180": [2.4, 0.009, 0.2, 0.08, 6.6], "180 to 200": [3.7, 0.015, 0.5, 0.1, 9.0], "200 to 220": [4.6, 0.02, 0.9, 0.11, 8.7], "220 to 240": [6.1, 0.018, 1.0, 0.12, 11.7], "240 to 260": [7.3, 0.017, 1.1, 0.12, 10.2], "260 to 280": [8.3, 0.011, 0.8, 0.1, 9.7], "280 to 300": [2.4, 0.004, 0.1, 0.05, 7.5], "300 to 320": [0.7, 0.003, 0.0, 0.03, 3.8], "320 to 340": [0.1, 0.0, 0.0, 0.02, 0.3]}}, "dielectric_response": {"method": "Perturbation theory in r²SCAN+rVV10 by our DFT code, on one shifted k-point, with the ions' part from the harmonic modes at Γ. One soft mode can dominate that part in a cell, so these are medians over cells 2, 4 and 6.", "known_error": "These weren't checked against measurements, and defect levels in a quenched cell's gap can inflate them. In 99 chalcogenide cells the electronic constant was a median 6% above that of a method in VASP, and the static one 9%. In cells 2 and 6, the program warned that the k-points may be too few for this response.", "electronic_dielectric_constant": 8.09, "static_dielectric_constant": 11.6, "mean_born_charges_e": {"Ge": 2.49, "In": 2.74, "Se": -0.33}}, "run_times": ["r²SCAN+rVV10 relaxation, perturbation theory and Allen–Feldman sums in our DFT code, 3 runs (100 atoms): 996 to 1,118 s each on 16 vCPUs (AMD EPYC).", "r²SCAN+rVV10 relaxation, perturbation theory with a field and Allen–Feldman sums in our DFT code, 3 runs (100 atoms): 1,227 to 1,652 s each on 16 vCPUs (AMD EPYC)."]}